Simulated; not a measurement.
{"step": "HCN* → CH* + N*", "face": "η₂-CuAl(001)", "about": "Part of a network of reactions for the thermal atomic layer deposition of CuAl on itself. The slab was cut from the crystal at rev-vdW-DF2's lattice (a = 12.064, b = 4.085, c = 6.914 Å), and is 11.3 Å thick, with its lowest 70% of atoms held and Al and Cu outermost. That cell is monoclinic, with β = 124.9°. In rev-vdW-DF2 it had the lowest surface energy of 43 endings of 6 low-index faces that aren't polar, each in its smallest cell, at chemical potentials midway between those of the film's equilibria with its two neighbouring solids. In rev-vdW-DF2's tests of this slab with Cl, CO and an adatom, a finer k-mesh than the energies' moved an energy of adsorption by up to 0.02 eV (1.6%), a wider cell (where the site was the same) by 0.01 eV (1.1%), and more held layers by 0.05 eV (3.6%), where the percentages are of those energies' mean size. The film is taken to be this form of the crystal, though it may grow in another, or be amorphous.", "method": "Plane-wave PAW DFT in our DFT code. rev-vdW-DF2 made the structures and vibrations, from starts that learned potentials proposed, and r²SCAN+rVV10, optB88-vdW and RPBE are single points on those structures. optB88-vdW is close kin to rev-vdW-DF2, so their agreement shows little, and RPBE has no dispersion, so it binds large fragments too weakly. A star marks what is adsorbed. Each fragment is alone in its cell on a clean face, where a film that grows is crowded and rough. Energies are electronic, with no zero-point energy unless they say so. The slab is Al60Cu55, with its lowest 80 atoms held, in a cell of 1.23 nm² by 27.5 Å, with a dipole correction. Its k-mesh is 2×2 shifted for structures and 3×3 shifted for energies, which are extrapolated from a Gaussian smearing of 0.2 eV. Each energy had a search for lower electronic states. rev-vdW-DF2's also tested for a magnet, and the other methods have spin only where it found one. Wavenumbers are with the slab held still, so by the reduced mass the stretch of a bond to one of its atoms is too low, by up to about half where that atom is much the lighter. Reactants and products are each at their lowest found, and apart, from runs that aren't among those timed here. Free molecules and solids were relaxed in rev-vdW-DF2 too, in cells and meshes of their own, and each method has one cutoff for them and the slab. Atoms count as bonded within 1.22 times the sum of their covalent radii plus 0.1 Å, and hollows of different stacking aren't told apart.", "search": "The learned potential PET-MAD began 18 scans and 40 guesses with the bonds half made, and refined the lowest, which it also tried at 24 other places. Another learned potential climbed from 32 copies of the lowest tops. DFT tried 2 of the lowest paths, and a lower one may exist. Moves between sites and conformers are taken to be faster than the step. One calculator jumped between all these structures, which is the likely cause of any warning on its trajectory's energy.", "known_errors": ["Against 15 barriers of small molecules on Ru, Rh, Ir and NiAl, derived from measurements (three are those of functionals that match molecular beams, one of them RPBE), the mean absolute error was 0.41 eV (46% of the mean size) in rev-vdW-DF2, 0.50 (55%) in r²SCAN+rVV10, 0.35 (39%) in optB88-vdW and 0.16 (18%) in RPBE. On average rev-vdW-DF2 put the 7 from the gas 0.56 eV (77%) too low, the 5 splittings on the surface 0.29 eV (31%) too low and the 3 recombinations 0.28 eV (22%) too high. In rev-vdW-DF2, 29 differences between them of over 0.2 eV (0.87 on average) were 58% off, and 86% had the right sign. So rev-vdW-DF2 missed our pass mark (0.2 eV and 25%, with differences under 50% off and 85% right in sign). RPBE met it. Trends between faces are barely tested. No measured case had a halogen, a precursor or a large ligand, or was on Mo or a silicide.", "A random 162 steps were searched again on PET-MAD alone, about three times as hard and from another seed. In rev-vdW-DF2 its top was over 0.1 eV lower (about 14% of a typical barrier) in 24, and that much higher in 11. Only 10 of the lower ones were converged saddles that lead to the products, and those were at most 0.5 eV lower.", "As a test of the program alone, VASP made r²SCAN+rVV10 single points on the same structures for 1099 steps of smaller fragments without spin. Its barriers differed from our DFT code's by a mean 0.004 eV (0.6% of their mean size), and by at most 0.03."], "outcome": "The top is a saddle that was converged on DFT's forces, with a negative curvature along its mode. DFT relaxations from its two sides gave the structures before and after it. Those could stop at 0.05 eV/Å, so either may be a shelf and no true minimum.", "top_above_the_reactants_eV": {"rev-vdW-DF2": 1.72, "r²SCAN+rVV10": 1.67, "optB88-vdW": 1.75, "RPBE": 2.04, "range": "0.37 eV, 21% of their mean size (0.08 eV without RPBE)"}, "top_above_the_free_molecule_eV": {"rev-vdW-DF2": 0.33, "r²SCAN+rVV10": 0.32, "optB88-vdW": 0.25, "RPBE": 1.15, "range": "0.90 eV, 176% of their mean size (0.08 eV without RPBE)", "signs": "agree"}, "reaction_energy_eV": {"rev-vdW-DF2": -0.06, "r²SCAN+rVV10": -0.35, "optB88-vdW": -0.06, "RPBE": 0.15, "range": "0.50 eV, 323% of their mean size (0.29 eV without RPBE)", "signs": "differ, but only by RPBE's"}, "rates": {"about": "By transition-state theory, at kT/h over the highest in free energy of the top and the two sides, with no tunnelling, diffusion or count of equivalent paths. Where two fragments meet, a constant is per site, and is to be multiplied by both coverages. The adsorbate's atoms vibrate harmonically on a rigid slab, with imaginary modes and those under 50 cm⁻¹ raised to that, which understates the entropy of what is loosely bound.", "°C": [200, 300, 400], "forward": {"rev-vdW-DF2_zero_point_change_to_the_top_eV": -0.07, "rev-vdW-DF2_prefactor_over_the_top_at_300_°C_per_s": "3.8e+12", "log10_rate_constant_per_s": {"rev-vdW-DF2": [-5.1, -2.0, 0.2], "r²SCAN+rVV10": [-4.6, -1.5, 0.6], "optB88-vdW": [-5.4, -2.3, 0.0], "RPBE": [-8.5, -4.8, -2.2], "range": [3.9, 3.3, 2.8], "range_without_RPBE": [0.8, 0.8, 0.6]}}, "backward": {"rev-vdW-DF2_zero_point_change_to_the_top_eV": -0.03, "rev-vdW-DF2_prefactor_over_the_top_at_300_°C_per_s": "1.1e+13", "log10_rate_constant_per_s": {"rev-vdW-DF2": [-5.6, -2.3, 0.0], "r²SCAN+rVV10": [-8.2, -4.5, -1.8], "optB88-vdW": [-6.0, -2.6, -0.3], "RPBE": [-6.8, -3.3, -0.9], "range": [2.6, 2.2, 1.8], "range_without_RPBE": [2.6, 2.2, 1.8]}}, "from_the_gas": {"about": "Of an ideal gas that is trapped at every collision, and then either leaves or takes this step, on 15 sites a nm².", "collisions_per_site_and_s_at_10_Pa": [16000.0, 14000.0, 13000.0], "log10_chance_per_collision": {"rev-vdW-DF2": [-7.3, -6.6, -6.2], "r²SCAN+rVV10": [-7.2, -6.6, -6.1], "optB88-vdW": [-6.4, -6.0, -5.6], "RPBE": [-16.0, -13.8, -12.3], "range": [9.6, 7.8, 6.7], "range_without_RPBE": [0.9, 0.6, 0.6]}}}, "in_rev-vdW-DF2": {"apart": {"HCN*": "C to 1 Al; N to 1 Al", "CH*": "C to 2 Al and 2 Cu", "N*": "N to 2 Al and 2 Cu"}, "along_the_path": {"before": {"eV_against_the_top_on_the_structures_mesh": -1.55, "parting_C1–N3_Å": 1.44, "bonded": "C to 1 Al and 1 Cu; N to 2 Al"}, "top": {"eV_against_the_top_on_the_structures_mesh": 0.0, "parting_C1–N3_Å": 2.37, "bonded": "C to 2 Al and 2 Cu; N to 2 Al and 2 Cu"}, "after": {"eV_against_the_top_on_the_structures_mesh": -0.01, "parting_C1–N3_Å": 2.58, "bonded": "C to 1 Al and 2 Cu; N to 2 Al and 2 Cu"}}, "at_the_top": {"bonds_to_the_slab_Å": {"C1–Cu(s)": [1.91, 2.28], "C1–Al(s)": [1.94, 2.55], "N3–Al(s)": [1.84, 1.86], "N3–Cu(s)": [2.16, 2.21]}, "own_bonds_Å": {"C1–H2": 1.09}, "bader_charge_e": -2.81, "bader_charges_e": {"C1": -1.14, "H2": 0.07, "N3": -1.73}, "work_function_eV": {"clean": 4.09, "with_it": 4.13}, "d_band_centre_of_the_bonded_atoms_when_clean_eV": -3.7, "largest_move_of_a_slab_atom_Å": 0.33, "wavenumbers_cm-1": "134i 198 289 482 494 649 714 767 3056", "structure_Å": "C1 0.00 0.00 1.01; H2 -0.07 0.51 1.98; N3 -0.46 2.27 0.51; Cu(s) 0.05 0.85 -1.10; Cu(s) -1.23 -1.09 0.04; Al(s) -2.05 1.33 0.28; Al(s) 1.55 -0.84 0.22; Cu(s) -0.92 3.33 -1.32; Al(s) 1.21 2.94 0.12"}}, "notes": ["No barrier was sought between the gas and its adsorbed state."], "run_times": ["a search for a fragment's poses with the learned potential PET-MAD (118 atoms): 256 s on 16 vCPUs (AMD EPYC).", "a search for a step's saddles with the learned potential PET-MAD (118 atoms): 1,140 s on 16 vCPUs (AMD EPYC).", "rev-vdW-DF2 search for a saddle and its ends in our DFT code, with the learned potential PET-MAD choosing the steps (118 atoms): 733 s on 16 vCPUs (AMD EPYC).", "rev-vdW-DF2 relaxation of a slab in our DFT code (115 atoms): 109 s on 16 vCPUs (Intel Xeon).", "rev-vdW-DF2 single point on a slab in our DFT code, with a search for lower electronic states, 3 runs (115 to 118 atoms): 61 to 742 s each on 16 vCPUs (Intel Xeon).", "r²SCAN+rVV10 single point on a slab in our DFT code, with a search for lower electronic states, 2 runs (115 to 118 atoms): 171 to 216 s each on 16 vCPUs (AMD EPYC).", "optB88-vdW single point on a slab in our DFT code, with a search for lower electronic states, 2 runs (115 to 118 atoms): 66 to 266 s each on 16 vCPUs (AMD EPYC, Intel Xeon).", "RPBE single point on a slab in our DFT code, with a search for lower electronic states, 2 runs (115 to 118 atoms): 43 to 160 s each on 16 vCPUs (AMD EPYC, Intel Xeon).", "searches for saddles and their ends with a learned potential, and not DFT (118 atoms): 18 s on one shared H100.", "rev-vdW-DF2 force constants of an adsorbate by finite differences in our DFT code (118 atoms): 392 s on 16 vCPUs (AMD EPYC)."]}